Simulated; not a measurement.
{"material": "amorphous Al₀.₆Ca₀.₄O₀.₇₉N₀.₃₄ on Si", "family": "amorphous insulators on silicon, germanium and other cubic channels", "design": {"channel": "Si", "host": "Al", "guest": "Ca", "share": 0.4, "nitrogen": 0.3}, "what": "one periodic stack of amorphous Al₀.₆Ca₀.₄O₀.₇₉N₀.₃₄ and Si(001), with two interfaces", "formula": "Al39Ca26N27O60Si88", "method": "A stack is periodic, with two abrupt interfaces on Si(001), and has no native oxide, interlayer, hydrogen or fixed charge. The insulator has just enough extra anions to take the electrons of the faces' cut bonds. The insulator was melted and quenched between the faces by the learned potential PET-MAD, with every mass set to 25 u, under restraints that keep the channel whole, its back bonds free of anions, the anions apart and the film unpolarised. Then r²SCAN relaxed it for up to about eight steps at one k-point, with the channel's inner planes held, and lined up the two sides by the potentials at their atoms. The insulator's edges are medians over 6 cells of the glass alone, which PET-MAD quenched and r²SCAN relaxed. They are from PBE0 with 1/ε∞ of exact exchange, in one snapshot of PET-MAD's zero-point and 300 K vibrations. The channel's edges are HSE06's at r²SCAN's lattice, with the valence edge raised as spin–orbit coupling raises r²SCAN's. The code is our DFT code, but for the channel's lattice and spin–orbit shift and the glass's ε∞, which are VASP's.", "check_against_measurements": {"summary": "This method failed its check, against internal photoemission from one group on 12 channels and photoemission from seven groups on silicon. Between channels, a change in the insulator's conduction edge over the channel's valence edge was 0.68 eV off (root mean square), where 0.5 was allowed and predicting no change gives 0.70. A change of insulator was 0.69 eV off for electrons, against 0.64, and 0.87 for holes, against 0.92. Without silica, both were about twice as far off as predicting no change. Against internal photoemission, the conduction edges of insulators other than silica lay 0.5 eV too low on silicon, on average, and 0.5 eV too high on germanium. Barriers for holes were 0.7 eV too high on average, and Al₂O₃'s and HfO₂'s on silicon 0.9 to 2.3 eV too high. Nine of the alloy channels weren't compared, SiGe among them. The channel's gap, which the barrier for electrons subtracts, is unchecked, as are the density, the permittivity and the bonds.", "properties": {}}, "caveats": ["The potential feels no long-range field, and it sets where the ions near the interface end up, and so the interface's dipole. Melting eight pairs again in r²SCAN moved their mean barriers by up to 0.7 eV, and the standard errors leave that out.", "A stack has a gap if r²SCAN gives it over 0.3 eV at its one k-point. The others are averaged in, and the mean is unsound if they are the majority.", "By our own rule, a cell is partly crystallised if its cations' strongest Bragg peak is over half a perfect crystal's. Glassy ones have 0.15 to 0.4 of it, and some lie between.", "The hybrid's gaps of these glasses can miss those of real films by about 2 eV either way. Silica's is 9.9 eV against a measured 8.9 (Afanas'ev and Stesmans, 2000)."], "why_null": "On silicon, melts by this potential put the conduction edges of Al₂O₃, AlN and ZrO₂ 0.9 to 1.7 eV below those from internal photoemission, so such melts' barriers are left null where the cations are mostly Al or mostly Zr.", "against_photoemission": "This very pair wasn't compared. In the check's Al₂O₃ on Si, the insulator's conduction edge over the channel's valence edge is 1.37 eV below the median of 4 series of measurements (whose values span 0.6 eV), and the barrier for holes is 1.87 eV above the median of 6 series of measurements (whose values span 1.0 eV). Nitrogen moves the valence edge, and this design may miss by another amount.", "this_stack": {"electron_barrier_ev": null, "hole_barrier_ev": null, "r2scan_gap_at_one_k_point_ev": 0.391}, "mean_of_all_stacks": {"electron_barrier_ev": null, "hole_barrier_ev": null, "percent_with_a_gap": 60.0}, "partly_crystallised": false, "strongest_bragg_peak_of_the_cations": 0.126, "mean_atom_of_the_channel_faces": {"bonds_to_insulator_anions": 1.938, "bonds_to_insulator_cations": 0.188, "bonds_along_the_face": 0.0, "share_with_under_four_bonds": 0.062}, "largest_force_left_ev_angstrom": 0.091, "quench_ps": 14.1, "structure_from_learned_potential": {"lattice_angstrom": [[10.88, 0.0, 0.0], [0.0, 10.88, 0.0], [0.0, 0.0, 33.108]], "sites_fractional": [["Si", 0.9892, 0.9792, 0.4109], ["Si", 0.2809, 0.2724, 0.4148], ["Si", 0.0398, 0.5254, 0.4124], ["Si", 0.2478, 0.7438, 0.403], ["Si", 0.5303, 0.0445, 0.4127], ["Si", 0.7482, 0.2489, 0.4107], ["Si", 0.4878, 0.4701, 0.4188], ["Si", 0.7673, 0.7773, 0.4143], ["Si", 0.1375, 0.3768, 0.3719], ["Si", 0.3808, 0.1341, 0.3701], ["Si", 0.1252, 0.8779, 0.3662], ["Si", 0.3871, 0.6148, 0.3709], ["Si", 0.6221, 0.3754, 0.3701], ["Si", 0.8865, 0.1316, 0.3716], ["Si", 0.6235, 0.8808, 0.3722], ["Si", 0.8773, 0.6254, 0.3753], ["Si", 0.0068, 0.2559, 0.3299], ["Si", 0.2549, 0.0055, 0.3288], ["Si", 0.9963, 0.7477, 0.3289], ["Si", 0.255, 0.5017, 0.3287], ["Si", 0.503, 0.2533, 0.3275], ["Si", 0.7542, 0.0047, 0.3302], ["Si", 0.5019, 0.751, 0.33], ["Si", 0.7512, 0.5023, 0.3312], ["Si", 0.125, 0.125, 0.2875], ["Si", 0.375, 0.375, 0.2875], ["Si", 0.125, 0.625, 0.2875], ["Si", 0.375, 0.875, 0.2875], ["Si", 0.625, 0.125, 0.2875], ["Si", 0.875, 0.375, 0.2875], ["Si", 0.625, 0.625, 0.2875], ["Si", 0.875, 0.875, 0.2875], ["Si", 0.0, 0.0, 0.2465], ["Si", 0.25, 0.25, 0.2465], ["Si", 0.0, 0.5, 0.2465], ["Si", 0.25, 0.75, 0.2465], ["Si", 0.5, 0.0, 0.2465], ["Si", 0.75, 0.25, 0.2465], ["Si", 0.5, 0.5, 0.2465], ["Si", 0.75, 0.75, 0.2465], ["Si", 0.125, 0.375, 0.2054], ["Si", 0.375, 0.125, 0.2054], ["Si", 0.125, 0.875, 0.2054], ["Si", 0.375, 0.625, 0.2054], ["Si", 0.625, 0.375, 0.2054], ["Si", 0.875, 0.125, 0.2054], ["Si", 0.625, 0.875, 0.2054], ["Si", 0.875, 0.625, 0.2054], ["Si", 0.0, 0.25, 0.1643], ["Si", 0.25, 0.0, 0.1643], ["Si", 0.0, 0.75, 0.1643], ["Si", 0.25, 0.5, 0.1643], ["Si", 0.5, 0.25, 0.1643], ["Si", 0.75, 0.0, 0.1643], ["Si", 0.5, 0.75, 0.1643], ["Si", 0.75, 0.5, 0.1643], ["Si", 0.125, 0.125, 0.1232], ["Si", 0.375, 0.375, 0.1232], ["Si", 0.125, 0.625, 0.1232], ["Si", 0.375, 0.875, 0.1232], ["Si", 0.625, 0.125, 0.1232], ["Si", 0.875, 0.375, 0.1232], ["Si", 0.625, 0.625, 0.1232], ["Si", 0.875, 0.875, 0.1232], ["Si", 0.9983, 0.0022, 0.0815], ["Si", 0.2529, 0.2539, 0.0816], ["Si", 0.9974, 0.4981, 0.0833], ["Si", 0.2488, 0.7545, 0.0823], ["Si", 0.5028, 0.9987, 0.0798], ["Si", 0.7528, 0.2469, 0.0799], ["Si", 0.4912, 0.5036, 0.0808], ["Si", 0.737, 0.7603, 0.0843], ["Si", 0.1253, 0.3781, 0.0417], ["Si", 0.3832, 0.1345, 0.0387], ["Si", 0.1236, 0.8759, 0.0407], ["Si", 0.3585, 0.6275, 0.0388], ["Si", 0.6302, 0.3869, 0.0412], ["Si", 0.8816, 0.1251, 0.0367], ["Si", 0.6225, 0.8722, 0.0361], ["Si", 0.8593, 0.6273, 0.0493], ["Si", 0.0267, 0.2437, 0.996], ["Si", 0.2319, 0.0297, 0.0012], ["Si", 0.9811, 0.7365, 0.0071], ["Si", 0.1991, 0.5349, 0.9977], ["Si", 0.5319, 0.2493, 0.0002], ["Si", 0.7896, 0.9662, 0.9968], ["Si", 0.501, 0.7174, 0.9948], ["Si", 0.729, 0.5377, 0.0011], ["O", 0.7911, 0.4986, 0.5094], ["O", 0.6917, 0.6585, 0.5786], ["Al", 0.6704, 0.1234, 0.9161], ["O", 0.6119, 0.6979, 0.7364], ["O", 0.6134, 0.3117, 0.5137], ["O", 0.2073, 0.6669, 0.5137], ["N", 0.0061, 0.3194, 0.9528], ["Ca", 0.9761, 0.4329, 0.5802], ["Al", 0.0227, 0.6845, 0.8894], ["O", 0.666, 0.8756, 0.8312], ["N", 0.5381, 0.2563, 0.7483], ["O", 0.1458, 0.1698, 0.6891], ["Ca", 0.4864, 0.112, 0.6575], ["O", 0.0484, 0.9968, 0.4558], ["N", 0.9023, 0.8095, 0.8886], ["Ca", 0.5225, 0.7711, 0.5797], ["Ca", 0.8646, 0.9534, 0.6951], ["Al", 0.5849, 0.5432, 0.7201], ["O", 0.2621, 0.3411, 0.7456], ["N", 0.1369, 0.5848, 0.6654], ["Al", 0.1782, 0.6205, 0.5662], ["N", 0.8719, 0.9735, 0.5297], ["O", 0.116, 0.984, 0.8827], ["O", 0.0475, 0.4844, 0.8157], ["O", 0.7673, 0.2632, 0.8005], ["O", 0.1067, 0.104, 0.6024], ["Al", 0.3013, 0.8503, 0.6212], ["Al", 0.7507, 0.9685, 0.7959], ["Al", 0.525, 0.5082, 0.8558], ["Al", 0.9765, 0.4832, 0.9545], ["N", 0.3952, 0.5932, 0.8819], ["Ca", 0.1712, 0.3379, 0.5047], ["O", 0.6549, 0.1292, 0.4255], ["O", 0.0317, 0.9488, 0.7358], ["N", 0.0578, 0.6089, 0.9843], ["N", 0.0317, 0.4979, 0.4635], ["Ca", 0.4635, 0.8261, 0.7181], ["O", 0.9139, 0.7905, 0.651], ["O", 0.0222, 0.3969, 0.7197], ["Al", 0.6735, 0.4212, 0.4782], ["Ca", 0.8973, 0.5166, 0.7675], ["Ca", 0.4981, 0.7356, 0.4626], ["Al", 0.0337, 0.4514, 0.6687], ["O", 0.1525, 0.8569, 0.6423], ["N", 0.8878, 0.1531, 0.6599], ["Ca", 0.2271, 0.5809, 0.7309], ["Al", 0.5857, 0.6623, 0.9236], ["O", 0.6675, 0.7972, 0.9076], ["Al", 0.6547, 0.6344, 0.7847], ["N", 0.1417, 0.9333, 0.8057], ["O", 0.0495, 0.7346, 0.8399], ["Al", 0.468, 0.1773, 0.8493], ["O", 0.4253, 0.5068, 0.7171], ["O", 0.2293, 0.1985, 0.4545], ["N", 0.7957, 0.3244, 0.4522], ["Al", 0.1223, 0.2715, 0.7296], ["Al", 0.0495, 0.1835, 0.6458], ["O", 0.8654, 0.8944, 0.4209], ["Ca", 0.7763, 0.6312, 0.64], ["Ca", 0.492, 0.9653, 0.9477], ["O", 0.9689, 0.5256, 0.8992], ["Ca", 0.7639, 0.4029, 0.9039], ["Al", 0.0927, 0.6521, 0.4772], ["Al", 0.3408, 0.7473, 0.9053], ["O", 0.6514, 0.2679, 0.6555], ["O", 0.7695, 0.2035, 0.8849], ["O", 0.2949, 0.1979, 0.546], ["Al", 0.2309, 0.0633, 0.569], ["Ca", 0.2807, 0.329, 0.6023], ["N", 0.7365, 0.0063, 0.9499], ["O", 0.1375, 0.651, 0.4232], ["N", 0.6972, 0.0192, 0.7469], ["O", 0.9881, 0.2699, 0.8572], ["O", 0.079, 0.1943, 0.7737], ["Al", 0.4099, 0.3393, 0.7236], ["N", 0.6161, 0.6196, 0.9787], ["Ca", 0.3615, 0.5958, 0.644], ["Al", 0.1106, 0.6303, 0.8078], ["Ca", 0.9824, 0.9334, 0.5946], ["N", 0.5371, 0.0691, 0.8873], ["Ca", 0.1329, 0.196, 0.9069], ["Al", 0.7436, 0.7308, 0.8607], ["Al", 0.6183, 0.3394, 0.791], ["Al", 0.2864, 0.8027, 0.534], ["Al", 0.8069, 0.2885, 0.638], ["O", 0.2853, 0.9738, 0.9595], ["O", 0.267, 0.6249, 0.8016], ["O", 0.2605, 0.805, 0.7314], ["Al", 0.5259, 0.9455, 0.8488], ["O", 0.0331, 0.666, 0.588], ["O", 0.8163, 0.4879, 0.9646], ["N", 0.3846, 0.3666, 0.437], ["N", 0.3759, 0.8513, 0.8574], ["O", 0.0857, 0.3384, 0.633], ["O", 0.7111, 0.7748, 0.4609], ["O", 0.4416, 0.8206, 0.5207], ["Al", 0.8548, 0.1891, 0.8391], ["O", 0.4337, 0.0294, 0.7158], ["O", 0.1907, 0.4029, 0.8797], ["N", 0.3022, 0.7223, 0.5849], ["O", 0.9758, 0.3162, 0.5214], ["O", 0.5192, 0.628, 0.814], ["N", 0.6781, 0.4779, 0.7621], ["N", 0.8983, 0.024, 0.8186], ["N", 0.4493, 0.7564, 0.9477], ["Al", 0.2476, 0.9776, 0.8468], ["Al", 0.5413, 0.3859, 0.6501], ["O", 0.4782, 0.0255, 0.4587], ["Al", 0.0379, 0.4193, 0.8636], ["N", 0.1762, 0.9384, 0.5328], ["O", 0.3005, 0.1389, 0.8512], ["O", 0.3426, 0.0045, 0.6068], ["Al", 0.5359, 0.0878, 0.7549], ["Ca", 0.6412, 0.4518, 0.5641], ["O", 0.4295, 0.7998, 0.651], ["Al", 0.1275, 0.8308, 0.76], ["Ca", 0.7376, 0.9775, 0.4744], ["Ca", 0.2626, 0.9974, 0.4654], ["N", 0.8914, 0.8433, 0.9791], ["O", 0.5922, 0.2169, 0.9572], ["N", 0.6616, 0.5734, 0.8824], ["Al", 0.0061, 0.9013, 0.8482], ["O", 0.6137, 0.5221, 0.6682], ["Ca", 0.8184, 0.1951, 0.5355], ["O", 0.4984, 0.0587, 0.8079], ["Ca", 0.4443, 0.223, 0.4924], ["O", 0.8762, 0.4466, 0.6505], ["O", 0.0562, 0.681, 0.7608], ["O", 0.2621, 0.4776, 0.9575], ["O", 0.4104, 0.3023, 0.6701], ["N", 0.5702, 0.5334, 0.4562], ["Ca", 0.1034, 0.8805, 0.9409], ["Al", 0.0169, 0.9236, 0.5047], ["O", 0.9909, 0.7655, 0.4906], ["O", 0.3077, 0.8084, 0.442], ["N", 0.1796, 0.6929, 0.9107], ["Al", 0.0621, 0.7164, 0.6415], ["Al", 0.802, 0.8621, 0.9289], ["Ca", 0.8131, 0.7067, 0.5221], ["Al", 0.9069, 0.4075, 0.484], ["Ca", 0.2341, 0.3079, 0.8134], ["Al", 0.2554, 0.5303, 0.907], ["O", 0.1818, 0.4613, 0.5624], ["O", 0.4692, 0.4386, 0.6061], ["O", 0.1237, 0.1254, 0.983], ["O", 0.7873, 0.6746, 0.8112], ["Al", 0.3792, 0.6871, 0.8325], ["N", 0.5123, 0.343, 0.8376], ["Ca", 0.2181, 0.9823, 0.6966], ["Al", 0.0344, 0.0433, 0.7818], ["Ca", 0.7556, 0.2278, 0.7268], ["O", 0.793, 0.3218, 0.5865]]}, "structure_after_r2scan": {"lattice_angstrom": [[10.88, 0.0, 0.0], [0.0, 10.88, 0.0], [0.0, 0.0, 33.108]], "sites_fractional": [["Si", 0.9891, 0.9757, 0.4106], ["Si", 0.2815, 0.2687, 0.413], ["Si", 0.038, 0.5233, 0.4111], ["Si", 0.2453, 0.7419, 0.4026], ["Si", 0.5311, 0.0391, 0.4114], ["Si", 0.7466, 0.2458, 0.4097], ["Si", 0.4875, 0.4689, 0.4173], ["Si", 0.7671, 0.774, 0.4136], ["Si", 0.1367, 0.3747, 0.3714], ["Si", 0.3816, 0.1309, 0.3692], ["Si", 0.1249, 0.8764, 0.3658], ["Si", 0.3857, 0.6142, 0.3708], ["Si", 0.6223, 0.3739, 0.3697], ["Si", 0.8874, 0.1302, 0.3717], ["Si", 0.6247, 0.8775, 0.3713], ["Si", 0.8764, 0.6227, 0.3747], ["Si", 0.0059, 0.2547, 0.3293], ["Si", 0.2543, 0.0042, 0.3283], ["Si", 0.9953, 0.7465, 0.3286], ["Si", 0.254, 0.501, 0.3284], ["Si", 0.5032, 0.2527, 0.327], ["Si", 0.7547, 0.0041, 0.33], ["Si", 0.5004, 0.7501, 0.3296], ["Si", 0.7504, 0.5009, 0.3304], ["Si", 0.125, 0.125, 0.2875], ["Si", 0.375, 0.375, 0.2875], ["Si", 0.125, 0.625, 0.2875], ["Si", 0.375, 0.875, 0.2875], ["Si", 0.625, 0.125, 0.2875], ["Si", 0.875, 0.375, 0.2875], ["Si", 0.625, 0.625, 0.2875], ["Si", 0.875, 0.875, 0.2875], ["Si", 0.0, 0.0, 0.2465], ["Si", 0.25, 0.25, 0.2465], ["Si", 0.0, 0.5, 0.2465], ["Si", 0.25, 0.75, 0.2465], ["Si", 0.5, 0.0, 0.2465], ["Si", 0.75, 0.25, 0.2465], ["Si", 0.5, 0.5, 0.2465], ["Si", 0.75, 0.75, 0.2465], ["Si", 0.125, 0.375, 0.2054], ["Si", 0.375, 0.125, 0.2054], ["Si", 0.125, 0.875, 0.2054], ["Si", 0.375, 0.625, 0.2054], ["Si", 0.625, 0.375, 0.2054], ["Si", 0.875, 0.125, 0.2054], ["Si", 0.625, 0.875, 0.2054], ["Si", 0.875, 0.625, 0.2054], ["Si", 0.0, 0.25, 0.1643], ["Si", 0.25, 0.0, 0.1643], ["Si", 0.0, 0.75, 0.1643], ["Si", 0.25, 0.5, 0.1643], ["Si", 0.5, 0.25, 0.1643], ["Si", 0.75, 0.0, 0.1643], ["Si", 0.5, 0.75, 0.1643], ["Si", 0.75, 0.5, 0.1643], ["Si", 0.125, 0.125, 0.1232], ["Si", 0.375, 0.375, 0.1232], ["Si", 0.125, 0.625, 0.1232], ["Si", 0.375, 0.875, 0.1232], ["Si", 0.625, 0.125, 0.1232], ["Si", 0.875, 0.375, 0.1232], ["Si", 0.625, 0.625, 0.1232], ["Si", 0.875, 0.875, 0.1232], ["Si", 0.9986, 0.0012, 0.0813], ["Si", 0.2511, 0.2537, 0.0823], ["Si", 0.9992, 0.4958, 0.0835], ["Si", 0.2504, 0.7528, 0.0821], ["Si", 0.5053, 0.996, 0.0799], ["Si", 0.7545, 0.243, 0.0797], ["Si", 0.4926, 0.5011, 0.0804], ["Si", 0.7381, 0.7579, 0.084], ["Si", 0.1232, 0.3731, 0.0412], ["Si", 0.3761, 0.1273, 0.0404], ["Si", 0.1213, 0.8713, 0.0409], ["Si", 0.3591, 0.6241, 0.0383], ["Si", 0.6315, 0.3812, 0.0405], ["Si", 0.8811, 0.1201, 0.0352], ["Si", 0.6216, 0.8673, 0.035], ["Si", 0.8599, 0.6227, 0.0497], ["Si", 0.0263, 0.2382, 0.9951], ["Si", 0.2286, 0.0232, 0.0011], ["Si", 0.9819, 0.7303, 0.0071], ["Si", 0.2008, 0.5282, 0.9984], ["Si", 0.527, 0.2366, 0.0027], ["Si", 0.7904, 0.9575, 0.9957], ["Si", 0.5018, 0.7118, 0.994], ["Si", 0.7319, 0.5319, 0.0012], ["O", 0.7887, 0.4947, 0.5089], ["O", 0.6815, 0.6492, 0.5792], ["Al", 0.6641, 0.1101, 0.9164], ["O", 0.6019, 0.6777, 0.7355], ["O", 0.61, 0.3091, 0.5123], ["O", 0.2031, 0.6571, 0.5123], ["N", 0.0056, 0.3137, 0.9516], ["Ca", 0.9738, 0.4224, 0.5794], ["Al", 0.0268, 0.6757, 0.8882], ["O", 0.6596, 0.8578, 0.8306], ["N", 0.5346, 0.2427, 0.7482], ["O", 0.1388, 0.1592, 0.6895], ["Ca", 0.4875, 0.0937, 0.6573], ["O", 0.0474, 0.9922, 0.4557], ["N", 0.9053, 0.7982, 0.887], ["Ca", 0.5163, 0.7691, 0.5795], ["Ca", 0.8572, 0.9391, 0.6928], ["Al", 0.5742, 0.5202, 0.7209], ["O", 0.255, 0.3051, 0.7501], ["N", 0.1294, 0.5806, 0.6616], ["Al", 0.1738, 0.6069, 0.5643], ["N", 0.8701, 0.975, 0.529], ["O", 0.1157, 0.9738, 0.8819], ["O", 0.04, 0.4755, 0.8157], ["O", 0.7546, 0.2463, 0.8033], ["O", 0.1225, 0.1039, 0.6013], ["Al", 0.2929, 0.8371, 0.62], ["Al", 0.7426, 0.9554, 0.7966], ["Al", 0.5269, 0.4978, 0.857], ["Al", 0.9797, 0.4777, 0.9548], ["N", 0.3897, 0.5785, 0.88], ["Ca", 0.1683, 0.3294, 0.5028], ["O", 0.6534, 0.1271, 0.4246], ["O", 0.0178, 0.9308, 0.7346], ["N", 0.061, 0.6038, 0.9846], ["N", 0.028, 0.4944, 0.4619], ["Ca", 0.4537, 0.8089, 0.7184], ["O", 0.902, 0.7777, 0.6479], ["O", 0.0342, 0.4005, 0.7191], ["Al", 0.6709, 0.4195, 0.4772], ["Ca", 0.8944, 0.5091, 0.7672], ["Ca", 0.4963, 0.7325, 0.4616], ["Al", 0.0308, 0.4445, 0.6673], ["O", 0.1421, 0.8516, 0.6394], ["N", 0.8901, 0.1292, 0.6499], ["Ca", 0.2125, 0.5717, 0.7272], ["Al", 0.5931, 0.654, 0.9244], ["O", 0.6735, 0.7854, 0.9068], ["Al", 0.6508, 0.6196, 0.7838], ["N", 0.1316, 0.9355, 0.8033], ["O", 0.0618, 0.729, 0.8393], ["Al", 0.4644, 0.1624, 0.8486], ["O", 0.4133, 0.483, 0.7197], ["O", 0.2306, 0.194, 0.4526], ["N", 0.7922, 0.3217, 0.4514], ["Al", 0.1096, 0.2591, 0.7308], ["Al", 0.0528, 0.1756, 0.6443], ["O", 0.864, 0.8923, 0.4202], ["Ca", 0.7657, 0.6137, 0.6408], ["Ca", 0.4876, 0.9597, 0.9495], ["O", 0.973, 0.5179, 0.8986], ["Ca", 0.7773, 0.3936, 0.9037], ["Al", 0.0875, 0.6486, 0.4762], ["Al", 0.3426, 0.7359, 0.9038], ["O", 0.6442, 0.2461, 0.6505], ["O", 0.7602, 0.1957, 0.8864], ["O", 0.2982, 0.1834, 0.542], ["Al", 0.2364, 0.0503, 0.5664], ["Ca", 0.2755, 0.3088, 0.5998], ["N", 0.7379, 0.9955, 0.9486], ["O", 0.1335, 0.6494, 0.4221], ["N", 0.699, 0.0061, 0.7464], ["O", 0.9761, 0.2617, 0.8587], ["O", 0.0022, 0.1819, 0.7613], ["Al", 0.3991, 0.3148, 0.7241], ["N", 0.6191, 0.6151, 0.9794], ["Ca", 0.3547, 0.5812, 0.6405], ["Al", 0.1085, 0.6173, 0.8072], ["Ca", 0.9675, 0.9553, 0.5962], ["N", 0.5327, 0.054, 0.887], ["Ca", 0.133, 0.1858, 0.9046], ["Al", 0.7429, 0.7183, 0.8598], ["Al", 0.6114, 0.326, 0.7907], ["Al", 0.2819, 0.7917, 0.5328], ["Al", 0.8011, 0.2705, 0.6357], ["O", 0.2832, 0.965, 0.9598], ["O", 0.2653, 0.5927, 0.8014], ["O", 0.2514, 0.7943, 0.7321], ["Al", 0.521, 0.9304, 0.8485], ["O", 0.0253, 0.6481, 0.5842], ["O", 0.8195, 0.4857, 0.9642], ["N", 0.3851, 0.3634, 0.4345], ["N", 0.3701, 0.8371, 0.8542], ["O", 0.0852, 0.331, 0.6326], ["O", 0.7105, 0.7706, 0.46], ["O", 0.4374, 0.8103, 0.5202], ["Al", 0.8462, 0.1758, 0.8409], ["O", 0.4339, 0.0129, 0.7157], ["O", 0.1899, 0.3944, 0.8795], ["N", 0.2963, 0.7096, 0.5835], ["O", 0.9729, 0.3117, 0.5198], ["O", 0.5174, 0.6134, 0.814], ["N", 0.6759, 0.4625, 0.7625], ["N", 0.8881, 0.011, 0.8205], ["N", 0.4531, 0.7478, 0.9457], ["Al", 0.2429, 0.9723, 0.8444], ["Al", 0.5331, 0.3643, 0.6497], ["O", 0.4805, 0.0169, 0.4575], ["Al", 0.0373, 0.4069, 0.8629], ["N", 0.1747, 0.929, 0.531], ["O", 0.2991, 0.1311, 0.8501], ["O", 0.3477, 0.9838, 0.6027], ["Al", 0.537, 0.0748, 0.7539], ["Ca", 0.632, 0.4438, 0.5641], ["O", 0.4174, 0.7858, 0.6513], ["Al", 0.1176, 0.823, 0.76], ["Ca", 0.7372, 0.9729, 0.4732], ["Ca", 0.2621, 0.9939, 0.4657], ["N", 0.8931, 0.8355, 0.9782], ["O", 0.5764, 0.1905, 0.9598], ["N", 0.6627, 0.561, 0.8829], ["Al", 0.0045, 0.8938, 0.8477], ["O", 0.6023, 0.5007, 0.6688], ["Ca", 0.8104, 0.1957, 0.5327], ["O", 0.5019, 0.0451, 0.8075], ["Ca", 0.4441, 0.2185, 0.4896], ["O", 0.8709, 0.4283, 0.6515], ["O", 0.052, 0.6708, 0.7612], ["O", 0.2636, 0.4695, 0.9581], ["O", 0.4041, 0.2801, 0.6704], ["N", 0.5683, 0.5316, 0.4553], ["Ca", 0.1058, 0.8689, 0.9407], ["Al", 0.0147, 0.9185, 0.5049], ["O", 0.986, 0.7616, 0.4903], ["O", 0.3042, 0.8052, 0.442], ["N", 0.1814, 0.6832, 0.9108], ["Al", 0.0511, 0.7094, 0.6368], ["Al", 0.8063, 0.8526, 0.9279], ["Ca", 0.8126, 0.6992, 0.5242], ["Al", 0.904, 0.4044, 0.4828], ["Ca", 0.288, 0.3601, 0.8168], ["Al", 0.2532, 0.5214, 0.908], ["O", 0.1815, 0.4476, 0.5607], ["O", 0.461, 0.4198, 0.6057], ["O", 0.1257, 0.1222, 0.9822], ["O", 0.7845, 0.6611, 0.8101], ["Al", 0.3752, 0.6711, 0.8311], ["N", 0.503, 0.3337, 0.8368], ["Ca", 0.2126, 0.9711, 0.6963], ["Al", 0.0113, 0.0324, 0.7793], ["Ca", 0.7808, 0.2107, 0.7354], ["O", 0.7882, 0.3172, 0.5851]]}, "definitions": "The barrier for holes is the channel's valence edge less the insulator's, and that for electrons is the insulator's conduction edge less the channel's. By our own rule, the glass's valence edge passes over one filled level for every 20 anions, which in oxides usually puts it 0.2 to 0.7 eV under the highest, and with nitrogen can put it further. Its conduction edge passes over up to as many empty levels that are spread over fewer than ten atoms.", "run_times": ["r²SCAN and HSE06 on the channel's crystal in our DFT code (8 atoms): 26 s on 16 vCPUs (Intel Xeon).", "melt, quench and vibrations of the glass with PET-MAD, 6 runs (128 atoms): 1,989 to 3,092 s each on 4 vCPUs (AMD EPYC, Intel Xeon).", "r²SCAN relaxation of the glass in our DFT code, 6 runs (128 atoms): 128 to 1,227 s each on 16 vCPUs (AMD EPYC, Intel Xeon).", "levels of the glass in our DFT code, once with HSE06 and twice with dielectric-dependent PBE0, 6 runs (128 atoms): 198 to 693 s each on 16 vCPUs (AMD EPYC, Intel Xeon).", "melt and quench of the insulator on the channel with PET-MAD, 10 runs (240 atoms): 596 to 2,521 s each on 16 vCPUs (AMD EPYC, Intel Xeon).", "r²SCAN relaxation of the stack in our DFT code, 10 runs (240 atoms): 106 to 427 s each on 16 vCPUs (AMD EPYC, Intel Xeon)."]}